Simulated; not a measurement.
{"formula": "Cs5PuO6", "space_group": "C2/m", "property": "magnetic ground state among collinear orders", "method": {"name": "r²SCAN+U (U = 1 eV on Pu)", "program": "dft", "known_error": "Our tests don't give its error for the magnetic order of a compound of Np or Pu, and it can choose the wrong order, or give one to a crystal that really has none."}, "notes": ["The moments are spins alone, and a site's is that within a sphere whose radius is about 0.4 of its atom's shortest bond.", "A label such as O1 counts that element's sites, in the structure's order.", "The values with spin–orbit coupling rest on a further run, with no atom moved and the spins started along c. All the others leave it out. A small change in an actinide's spin doesn't show that the coupling matters little.", "The moments on plutonium are the spins alone, without the orbital moment, which opposes the spin and is usually as large or larger. The real moments on plutonium, and their order, may be quite different, or they may vanish.", "With spin–orbit coupling a gap in r²SCAN+U is usually too narrow, so it needn't be nearer the real one than the gap without."], "caution": "Some of these results are doubtful; see the notes after them.", "values": {"magnetic_order": "ferromagnetic", "kind_of_order_is_decided_in_this_method": false, "net_moment_μB_per_formula_unit": 1.0, "magnetisation_T": 0.041, "site_moments_μB": {"Pu": 1.3, "O1": -0.09, "O2": -0.09}, "with_spin_orbit": {"sizes_of_spin_moments_μB": {"Pu": 1.18}, "net_spin_moment_μB_per_formula_unit": 0.97}, "without_it_on_the_same_k_points": {"sizes_of_spin_moments_μB": {"Pu": 1.3}, "net_spin_moment_μB_per_formula_unit": 1.0}}, "structure": {"cell": {"a": 7.113, "b": 12.29, "c": 6.87, "beta": 109.9}, "sites": [["Cs", "2a", 0, 0, 0], ["Cs", "4g", 0, 0.3349, 0], ["Cs", "4h", 0, 0.1667, 0.5], ["Pu", "2d", 0, 0.5, 0.5], ["O", "4i", 0.3308, 0, 0.6868], ["O", "8j", 0.1763, 0.3846, 0.681]], "relaxed_in": "r²SCAN+U (U = 1 eV on Pu)", "starting_structure": "a calculated one from the Alexandria database"}, "ground_state": {"method": "r²SCAN+U", "program": "dft", "energy_above_hull_meV_per_atom": 0}, "notes_on_the_results": {"notes": ["The lowest orders that were compared lie within 1 meV per magnetic atom of each other, so in this method the crystal would order only below about 10 K, if at all, unless other pairs of spins couple more strongly.", "The magnetic order is undecided, since the lowest states are too close to rank with confidence. One of them has opposed spins and no net moment, and the values are for another.", "This is the lowest state found from seven collinear starts. With the full k-points, and relaxed only where that promised a gain, the best other state, in which the share of Pu–Pu pairs that are opposed is all at 6.87 Å and none at 7.10 Å, lies within 0.1 meV per Pu of it.", "The electrons with a U may settle in several states, and this is the lowest that a search found in this cell."]}}